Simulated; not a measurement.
{"formula": "CuSc5Te8", "space_group": "F-43m", "property": "phonon spectrum", "method": {"name": "harmonic phonons by finite displacements in r²SCAN+rVV10", "program": "The DFT code for the forces and phonopy 4.13 for the interpolation, with our own scripts for the force constants and sums", "known_error": "In our tests of r²SCAN on insulators without moments, the highest optical frequency at Γ, without any longitudinal shift, was typically 1.3% from the measured one (91 crystals) and the entropy at 298 K 1.2% (62), with nine in ten within about 6 and 4%, but one soft polar mode was 30% too low."}, "notes": ["The force constants are from frozen waves at 3 distinct wavevectors, on a superlattice that is at least 16 Å across.", "The LO–TO splitting is from Born charges and ε∞ found by perturbation theory with r²SCAN.", "The optical frequencies at Γ are without the shift of the longitudinal modes.", "The sums over the modes are given whether or not the crystal survives to each temperature, and leave out anharmonicity and thermal expansion.", "An instability between the calculated wavevectors could be missed, as could a weak one to a uniform strain.", "The Debye temperature is that of a Debye spectrum with the same mean frequency, and can lie far from the usual one, which rests on the sound waves.", "The dispersion's lines are in the reciprocal axes of the conventional cell, and run from Γ up to the wave that doubles the primitive cell. A point with * is interpolated, which is least sure for the lowest branches, and can make a real mode imaginary. At ζ = 0 the longitudinal modes have their shift for that direction.", "The values leave out spin–orbit coupling.", "The remaining notes are on the crystal's structure and ground state.", "r²SCAN+rVV10 puts Cu's and Ag's filled d levels too high, so such a compound's gap is typically 0.6 to 1.1 eV too narrow, and can close.", "With spin–orbit coupling a gap in r²SCAN+rVV10 is usually too narrow, so it needn't be nearer the real one than the gap without."], "values": {"has_imaginary_modes": false, "highest_frequency_cm-1": 262, "optical_frequencies_at_gamma_cm-1": [53, 53, 53, 58, 58, 58, 76, 76, 82, 82, 82, 86, 86, 86, 89, 89, 114, 114, 114, 138, 146, 146, 146, 161, 176, 176, 176, 180, 180, 180, 180, 180, 237, 237, 237, 256, 256, 256, 257], "highest_longitudinal_frequency_at_gamma_cm-1": 262, "frequencies_at_zone_boundary_cm-1": {"L": [30, 30, 45, 45, 48, 61, 61, 70, 70, 71, 76, 84, 87, 87, 90, 93, 93, 94, 94, 97, 111, 111, 131, 144, 145, 145, 160, 175, 179, 179, 181, 181, 194, 194, 216, 226, 226, 235, 246, 246, 257, 261], "X": [39, 39, 46, 46, 65, 65, 65, 67, 68, 69, 83, 83, 83, 88, 89, 91, 94, 94, 95, 100, 109, 109, 127, 139, 144, 144, 162, 177, 179, 179, 180, 197, 197, 205, 206, 228, 228, 232, 233, 245, 245, 260]}, "dispersion_cm-1": {"(ζ, 0, 0)": {"ζ = 0": [0, 0, 0, 53, 53, 53, 58, 58, 58, 76, 76, 82, 82, 83, 86, 86, 86, 89, 89, 114, 114, 114, 138, 146, 146, 146, 161, 176, 176, 176, 180, 180, 180, 180, 203, 237, 237, 256, 256, 256, 257, 262], "ζ = 1/2*": [27, 27, 47, 49, 49, 57, 62, 62, 64, 70, 73, 83, 83, 88, 89, 90, 90, 92, 93, 109, 111, 111, 134, 144, 145, 145, 161, 177, 178, 178, 180, 186, 187, 187, 207, 233, 233, 244, 248, 250, 250, 261], "ζ = 1": [39, 39, 46, 46, 65, 65, 65, 67, 68, 69, 83, 83, 83, 88, 89, 91, 94, 94, 95, 100, 109, 109, 127, 139, 144, 144, 162, 177, 179, 179, 180, 197, 197, 205, 206, 228, 228, 232, 233, 245, 245, 260]}, "(ζ, ζ, 0)": {"ζ = 0": [0, 0, 0, 53, 53, 53, 58, 58, 58, 76, 76, 82, 82, 83, 86, 86, 86, 89, 89, 114, 114, 114, 138, 146, 146, 146, 161, 176, 176, 176, 180, 180, 180, 180, 203, 237, 237, 256, 256, 256, 257, 262], "ζ = 1/2*": [28, 39, 46, 49, 52, 60, 61, 67, 67, 70, 72, 83, 88, 89, 90, 91, 92, 93, 94, 102, 108, 112, 132, 142, 145, 146, 160, 176, 179, 180, 180, 187, 190, 194, 212, 227, 231, 237, 245, 246, 253, 259], "ζ = 1": [39, 39, 46, 46, 65, 65, 65, 67, 68, 69, 83, 83, 83, 88, 89, 91, 94, 94, 95, 100, 109, 109, 127, 139, 144, 144, 162, 177, 179, 179, 180, 197, 197, 205, 206, 228, 228, 232, 233, 245, 245, 260]}, "(ζ, ζ, ζ)": {"ζ = 0": [0, 0, 0, 53, 53, 53, 58, 58, 58, 76, 76, 82, 82, 83, 86, 86, 86, 89, 89, 114, 114, 114, 138, 146, 146, 146, 161, 176, 176, 176, 180, 180, 180, 180, 203, 237, 237, 256, 256, 256, 257, 262], "ζ = 1/4*": [19, 19, 47, 51, 51, 51, 61, 61, 66, 70, 70, 83, 86, 86, 88, 90, 90, 91, 91, 108, 113, 113, 136, 144, 146, 146, 160, 176, 178, 178, 180, 180, 185, 185, 208, 233, 233, 247, 250, 250, 257, 262], "ζ = 1/2": [30, 30, 45, 45, 48, 61, 61, 70, 70, 71, 76, 84, 87, 87, 90, 93, 93, 94, 94, 97, 111, 111, 131, 144, 145, 145, 160, 175, 179, 179, 181, 181, 194, 194, 216, 226, 226, 235, 246, 246, 257, 261]}}, "density_of_states": {"bin_width_cm-1": 20, "percent_of_modes": [0, 4, 9, 13, 20, 6, 3, 7, 9, 9, 3, 7, 8, 1]}, "mean_frequency_cm-1": 133, "mean_frequency_by_element_cm-1": {"Cu": 113, "Sc": 189, "Te": 100}, "debye_temperature_of_the_mean_frequency_K": 255, "widest_gap_cm-1": 13, "branch_groups": [{"branches": 22, "range_cm-1": [0, 114], "kinetic_energy_percent": {"Te": 83, "Sc": 10}}, {"branches": 4, "range_cm-1": [127, 147], "kinetic_energy_percent": {"Te": 64, "Cu": 29}}, {"branches": 1, "range_cm-1": [160, 162], "kinetic_energy_percent": {"Te": 68, "Cu": 30}}, {"branches": 8, "range_cm-1": [175, 216], "kinetic_energy_percent": {"Sc": 83, "Te": 17}}, {"branches": 7, "range_cm-1": [224, 262], "kinetic_energy_percent": {"Sc": 84, "Te": 16}}], "zero_point_energy_meV_per_atom": 24.7, "vibrational_free_energy_meV_per_atom": {"50 K": 24, "100 K": 17, "200 K": -8, "298 K": -44, "600 K": -200, "1000 K": -467}, "vibrational_entropy_J_per_K_mol_atoms": {"50 K": 6.6, "100 K": 16.6, "200 K": 31.0, "298 K": 40.4, "600 K": 57.4, "1000 K": 70.1}, "isochoric_heat_capacity_J_per_K_mol_atoms": {"50 K": 10.6, "100 K": 18.2, "200 K": 22.8, "298 K": 23.9, "600 K": 24.7, "1000 K": 24.8}, "isochoric_specific_heat_at_298_K_J_per_g_K": 0.256, "mean_on_site_force_constant_N_per_m": {"Cu": 53, "Sc": 105, "Te": 94}, "rms_displacement_along_one_axis_at_298_K_Å": {"Cu": 0.128, "Sc": 0.116, "Te": 0.113}, "rms_displacement_along_one_axis_at_0_K_Å": {"Cu": 0.053, "Sc": 0.051, "Te": 0.041}}, "structure": {"cell": {"a": 11.921}, "sites": [["Cu", "4a", 0, 0, 0], ["Sc", "4c", 0.25, 0.25, 0.25], ["Sc", "16e", 0.6316, 0.6316, 0.6316], ["Te", "16e", 0.3836, 0.3836, 0.3836], ["Te", "16e", 0.8739, 0.8739, 0.8739]], "relaxed_in": "r²SCAN+rVV10", "starting_structure": "a calculated one from the Alexandria database"}, "ground_state": {"method": "r²SCAN+rVV10", "program": "dft", "energy_above_hull_meV_per_atom": 70, "magnetic_order": "none"}, "notes_on_the_results": {"notes": ["The zone's boundary is listed only where a wave doubles the cell. The softest mode there has 80% of its kinetic energy on Te and 16% on Sc, and moves the atoms mostly across the wavevector. Te moves furthest."]}, "run_times": {"this_property": ["r²SCAN+rVV10 single point (14 atoms, 128 k-points): 26 s on 4 vCPUs (AMD EPYC).", "r²SCAN+rVV10 single point, 24 runs: from 29 s (14 atoms, 128 k-points) to 95 s (28 atoms, 64 k-points) on 16 vCPUs (AMD EPYC), summing to 27 min.", "r²SCAN DFPT permittivity and Born charges with their ground state (14 atoms, 5×5×5 k-mesh, further k-points of its own for the field's response): 44 s on 16 vCPUs (AMD EPYC).", "phonopy, phonon spectrum and thermal properties from given force constants (14 atoms): 4 s on 4 vCPUs (AMD EPYC).", "phonopy, phonon density of states from given force constants (14 atoms): 2 s on 4 vCPUs (AMD EPYC).", "phonopy, phonon dispersion from given force constants (14 atoms): 1 s on 4 vCPUs (Intel Xeon).", "Together these used 7.5 vCPU-hours."]}}